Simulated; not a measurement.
{"formula": "CaAgGa", "space_group": "Pnma", "property": "Bader charges", "method": {"name": "r²SCAN, with Bader's analysis of the density", "program": "our DFT code", "known_error": "In our tests on over 100 crystals, our DFT code's and VASP's mean charges of an element differed by 0.01 e in the median, and by about 0.3 e at most, in perchlorates, where our DFT code's match a calculation with all the electrons."}, "notes": ["A Bader charge is not an oxidation state: in a salt it's usually smaller, and in an alloy it also counts how the atoms share the space.", "Our own script averages the atoms' charges, and gives any maximum of the density on a bond between two like atoms of a non-metal or metalloid to those atoms.", "Electrons between the atoms, as in an electride, count as an atom's unless the density has a maximum there."], "caution": "The crystal's structure or ground state is in some doubt; see the notes after the results.", "structure": {"cell": {"a": 7.361, "b": 4.619, "c": 7.72}, "sites": [["Ca", "4c", 0.0051, 0.25, 0.2007], ["Ag", "4c", 0.303, 0.25, 0.9096], ["Ga", "4c", 0.1862, 0.25, 0.5821]], "relaxed_in": "r²SCAN", "starting_structure": "a calculated one from the Open Quantum Materials Database"}, "values": {"mean_charges_e": {"Ca": 1.39, "Ag": -0.95, "Ga": -0.44}, "mean_basin_volumes_Å3": {"Ca": 14.5, "Ag": 27.3, "Ga": 23.8}}, "ground_state": {"method": "r²SCAN", "program": "our DFT code", "energy_above_hull_meV_per_atom": 37, "magnetic_order": "none"}, "notes_on_the_results": {"notes": ["The remaining notes are on the crystal's structure and ground state.", "The crystal lies 37 meV per atom above another structure of this formula, one built by analogy with a form of CeAgGa, in space group Imm2."]}, "run_times": {"this_property": ["Our DFT code, r²SCAN single point with Bader charges (12 atoms, 320 k-points): 25 s on 4 vCPUs (AMD EPYC)."]}}